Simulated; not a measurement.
{"formula": "Cs3HF2", "space_group": "I4/mmm", "property": "electric field gradients and quadrupole couplings", "method": {"name": "r²SCAN+rVV10", "program": "dft", "known_error": "In our tests on 74 crystals, 83 quadrupole couplings of various elements lay typically 10% from the measured ones, and within 25% four times in five, though small ones can be far off."}, "notes": ["The gradients are for atoms at rest. Vzz is the tensor's principal value of largest size. A coupling is the size of eQVzz/h, for the isotope's tabulated quadrupole moment Q (Stone, IAEA, INDC(NDS)-0833, 2021). A site's number counts its element's sites in the structure's order.", "Our tests had no ²H.", "The remaining notes are on the crystal's structure and ground state.", "The gap in r²SCAN+rVV10 is typically 20 to 30% too narrow, by our tests."], "values": {"sites": {"Cs1": {"Vzz_1e21_V_per_m2": 0.126, "asymmetry": 0.0, "Vzz_axis": "along c (towards a neighbouring F)", "isotope": "133Cs", "quadrupole_coupling_size_MHz": 0.01, "highest_NQR_line_MHz": 0.002}, "Cs2": {"Vzz_1e21_V_per_m2": -0.092, "asymmetry": 0.0, "Vzz_axis": "along c (along its bonds to F and H)", "isotope": "133Cs", "quadrupole_coupling_size_MHz": 0.0076, "highest_NQR_line_MHz": 0.0016}, "H": {"Vzz_1e21_V_per_m2": -0.01, "asymmetry": 0.0, "isotope": "2H", "quadrupole_coupling_size_MHz": 0.0007, "highest_NQR_line_MHz": 0.0005}, "F": {"Vzz_1e21_V_per_m2": -0.152, "asymmetry": 0.0}}}, "structure": {"cell": {"a": 4.259, "c": 18.085}, "sites": [["Cs", "2a", 0, 0, 0], ["Cs", "4e", 0, 0, 0.3305], ["H", "2b", 0, 0, 0.5], ["F", "4e", 0, 0, 0.1666]], "relaxed_in": "r²SCAN+rVV10", "starting_structure": "a calculated one, made by putting other elements into a structure from the Materials Project or the Crystallography Open Database and relaxing it with the learned potential PET-OMat"}, "ground_state": {"method": "r²SCAN+rVV10", "program": "dft", "energy_above_hull_meV_per_atom": 9, "magnetic_order": "none"}, "run_times": {"this_property": ["r²SCAN+rVV10 single point with electric field gradients (6 atoms, 243 k-points): 5 s on 4 vCPUs (AMD EPYC)."]}}